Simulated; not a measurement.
{"formula": "Cu2In2O5", "space_group": "P2/c", "property": "orbital make-up of the electronic states", "method": {"name": "r²SCAN+U (U = 3 eV on Cu), with Löwdin's projections of the states", "program": "our DFT code", "known_error": "In our tests on eleven compounds of Cr to Ni, VASP's U, which acts on other orbitals than our DFT code's, gave the d states 1 to 9 points more of the valence edge, in one made the lowest empty state another band's, and moved the d states' centre up by up to 0.4 eV and the anion's p down by up to 0.6 in the five where those were compared, while another choice of orbitals often changes a share by 10 to 60% of itself."}, "notes": ["Our DFT code projects the states on free atoms' orbitals, made orthogonal by Löwdin's method, and our own script averages over energy, so counts and shares are approximate.", "A shell's centre is the mean energy of the middle 80% of its filled states, over all its element's atoms, and its marks are the means around their 10% and 90% points. Its count includes its share of the bonds, so a formally empty shell has one too.", "What a shell has below the lowest energy that is counted, as in the 2s bands of N, O and F, is left out, so its count can be short.", "Energies are from the valence-band top, and states are counted down to −12 eV, or −17 for In 5s. A shell may have gaps between its marks, so its centre is a mean and needn't be a level. Weight in a distant band can pull a mark far out, and the centre too.", "The U lowers the filled states of the shell that it acts on and raises the empty ones, so these figures depend on its size.", "The shares of the highest filled and the lowest empty state are means over any states that are degenerate with them. Those within 0.3 eV can differ, since a flatter band nearby can outweigh that state.", "These states are calculated without spin–orbit coupling, which would split In 5p.", "The remaining notes are on the crystal's structure and ground state.", "In our tests on ten oxides and oxychlorides of divalent Cu, the gap in r²SCAN with a U missed measured ones by 0.4 eV on average, and was from 1.0 too narrow to 0.4 too wide.", "r²SCAN+U can choose the wrong magnetic order, or give one to a crystal that really has none."], "caution": "Some of these results are doubtful; see the notes after them.", "structure": {"cell": {"a": 13.394, "b": 3.294, "c": 10.575, "beta": 113.22}, "sites": [["Cu", "4g", 0.0527, 0.0923, 0.4104], ["Cu", "4g", 0.4471, 0.4137, 0.3576], ["In", "4g", 0.1651, 0.4585, 0.7458], ["In", "4g", 0.3353, 0.0355, 0.5808], ["O", "2e", 0, 0.451, 0.25], ["O", "2f", 0.5, 0.0562, 0.25], ["O", "4g", 0.0975, 0.0397, 0.1027], ["O", "4g", 0.1938, 0.0414, 0.3939], ["O", "4g", 0.3063, 0.4771, 0.2003], ["O", "4g", 0.4025, 0.4578, 0.0051]], "relaxed_in": "r²SCAN+U (U = 3 eV on Cu)", "starting_structure": "a calculated one from the Alexandria database"}, "values": {"filled_shells": {"Cu 3d": {"electrons_per_atom": 9.2, "centre_eV": -3.48, "lower_mark_eV": -5.6, "upper_mark_eV": -1.6}, "In 5s": {"electrons_per_atom": 0.6, "centre_eV": -5.33, "lower_mark_eV": -6.7, "upper_mark_eV": -2.9}, "In 5p": {"electrons_per_atom": 0.7, "centre_eV": -3.82, "lower_mark_eV": -5.7, "upper_mark_eV": -1.8}, "O 2p": {"electrons_per_atom": 5.0, "centre_eV": -2.99, "lower_mark_eV": -5.6, "upper_mark_eV": -0.9}}, "shares_within_0.3_eV_of_the_valence_band_top_percent": {"O 2p": 74, "Cu 3d": 22, "In 5p": 1, "the rest": 3}, "shares_within_0.3_eV_of_the_conduction_band_bottom_percent": {"In 5s": 30, "Cu 3d": 10, "O 2p": 9, "In 5p": 4, "the rest": 47}, "shares_of_the_highest_filled_state_percent": {"O 2p": 76, "Cu 3d": 21, "the rest": 2}, "shares_of_the_lowest_empty_state_percent": {"In 5s": 36, "Cu 3d": 4, "O 2p": 3, "In 5p": 2, "the rest": 56}}, "ground_state": {"method": "r²SCAN+U", "program": "our DFT code", "energy_above_hull_meV_per_atom": 10, "magnetic_order": "ferrimagnetic"}, "notes_on_the_results": {"notes": ["The rest of the states lies in shells that aren't named, such as most elements' outer s, or in no orbital, as between the atoms. At the conduction-band bottom it is so large that the named shells are a poor description. Most metals' empty p shells aren't projected on, so their neighbours' counts and shares take in part of that weight.", "The remaining notes are on the crystal's structure and ground state.", "Its opposed Cu moments are equal, as in an antiferromagnet, and it counts as ferrimagnetic only because no symmetry relates their sites.", "The electrons with a U may settle in several states, and this is the lowest that a search found in this cell."]}, "run_times": {"this_property": ["Our DFT code, r²SCAN+U single point with density of states (36 atoms, 72 k-points, 510-point k-mesh for the density of states, spin-polarised): 3.8 min on 16 vCPUs (AMD EPYC)."]}}